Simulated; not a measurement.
{"formula": "Ge3Sb2O9", "space_group": "P6_3/m", "property": "infrared spectrum", "method": {"name": "r²SCAN+rVV10, from the harmonic vibrations at Γ and the Born charges, with the response to a field in r²SCAN", "program": "dft", "known_error": "In our tests of r²SCAN on 200 measured infrared and Raman lines of 41 crystals, half of the frequencies were within 1.6% and nine in ten within 7%, soft ones worst, but no intensity was compared with a measurement."}, "notes": ["By symmetry, the optical modes are 8Ag + 6E1g + 8E2g, seen in Raman spectra alone; 5Au + 7E1u, seen in infrared spectra alone; and 6Bg + 8Bu + 6E2u, seen in neither.", "Only a few kinds of bond are examined in naming a mode's motion, so it may also stretch others.", "The lines are at their harmonic, transverse frequencies. Stability away from Γ wasn't calculated. Intensities are areas, averaged over directions and for a mole of the formula as it's written. A relative one has the largest as 100, and is null where symmetry forbids the line. Brackets give the direction of the field that is absorbed. Only the main shares of the kinetic energy are given.", "The values leave out spin–orbit coupling.", "The remaining notes are on the crystal's structure and ground state.", "The gap in r²SCAN+rVV10 is typically 20 to 30% too narrow, by our tests."], "structure": {"cell": {"a": 7.061, "c": 9.54}, "sites": [["Ge", "6h", 0.0815, 0.29, 0.25], ["Sb", "4f", "1/3", "2/3", 0.5184], ["O", "6h", 0.2649, 0.1917, 0.25], ["O", "12i", 0.0976, 0.433, 0.0985]], "relaxed_in": "r²SCAN+rVV10", "starting_structure": "a measured one from the Crystallography Open Database"}, "values": {"infrared_active_lines": 12, "strongest_line_cm-1": 779, "its_intensity_km_per_mol": 3808, "total_intensity_km_per_mol": 10317, "highest_polar_longitudinal_frequency_cm-1": 928, "lines": [{"frequency_cm-1": 66, "symmetry": "E2u", "relative_intensity": null, "raman_active": false, "kinetic_energy": "O 48%, Sb 31%, Ge 21%", "motion": "turns Ge₃O₉ groups"}, {"frequency_cm-1": 69, "symmetry": "E2g", "relative_intensity": null, "raman_active": true, "kinetic_energy": "Sb 39%, Ge 37%, O 24%", "motion": "shifts Ge₃O₉ groups"}, {"frequency_cm-1": 69, "symmetry": "E1g", "relative_intensity": null, "raman_active": true, "kinetic_energy": "O 77%", "motion": "turns Ge₃O₉ groups"}, {"frequency_cm-1": 76, "symmetry": "Bg", "relative_intensity": null, "raman_active": false, "kinetic_energy": "Sb 48%, Ge 33%, O 19%"}, {"frequency_cm-1": 96, "symmetry": "E2u", "relative_intensity": null, "raman_active": false, "kinetic_energy": "Sb 50%, O 34%, Ge 16%"}, {"frequency_cm-1": 102, "symmetry": "E1g", "relative_intensity": null, "raman_active": true, "kinetic_energy": "Sb 62%, Ge 21%, O 17%"}, {"frequency_cm-1": 112, "symmetry": "Au (∥ c)", "relative_intensity": 0, "raman_active": false, "kinetic_energy": "O 86%", "motion": "bends Ge₃O₉ groups"}, {"frequency_cm-1": 123, "symmetry": "Bu", "relative_intensity": null, "raman_active": false, "kinetic_energy": "Ge 57%, O 28%", "motion": "turns Ge₃O₉ groups"}, {"frequency_cm-1": 125, "symmetry": "Ag", "relative_intensity": null, "raman_active": true, "kinetic_energy": "Ge 56%, Sb 26%, O 18%", "motion": "turns Ge₃O₉ groups"}, {"frequency_cm-1": 130, "symmetry": "Bg", "relative_intensity": null, "raman_active": false, "kinetic_energy": "O 95%", "motion": "bends Ge₃O₉ groups"}, {"frequency_cm-1": 148, "symmetry": "E2g", "relative_intensity": null, "raman_active": true, "kinetic_energy": "Ge 42%, Sb 31%, O 27%"}, {"frequency_cm-1": 149, "symmetry": "E1u (⊥ c)", "relative_intensity": 5, "raman_active": false, "kinetic_energy": "Sb 37%, Ge 37%, O 26%"}, {"frequency_cm-1": 159, "symmetry": "E2u", "relative_intensity": null, "raman_active": false, "kinetic_energy": "O 90%", "motion": "bends Ge₃O₉ groups"}, {"frequency_cm-1": 173, "symmetry": "E1g", "relative_intensity": null, "raman_active": true, "kinetic_energy": "O 86%", "motion": "bends Ge₃O₉ groups"}, {"frequency_cm-1": 182, "symmetry": "Bu", "relative_intensity": null, "raman_active": false, "kinetic_energy": "Sb 50%, Ge 26%, O 23%"}, {"frequency_cm-1": 189, "symmetry": "Ag", "relative_intensity": null, "raman_active": true, "kinetic_energy": "Sb 65%, Ge 28%"}, {"frequency_cm-1": 209, "symmetry": "E1u (⊥ c)", "relative_intensity": 12, "raman_active": false, "kinetic_energy": "Ge 47%, O 44%", "motion": "bends Ge₃O₉ groups"}, {"frequency_cm-1": 215, "symmetry": "E2g", "relative_intensity": null, "raman_active": true, "kinetic_energy": "O 55%, Ge 34%", "motion": "bends Ge₃O₉ groups"}, {"frequency_cm-1": 227, "symmetry": "Ag", "relative_intensity": null, "raman_active": true, "kinetic_energy": "O 79%, Ge 21%", "motion": "bends Ge₃O₉ groups"}, {"frequency_cm-1": 227, "symmetry": "Bu", "relative_intensity": null, "raman_active": false, "kinetic_energy": "O 56%, Ge 24%, Sb 20%", "motion": "bends Ge₃O₉ groups"}, {"frequency_cm-1": 240, "symmetry": "Au (∥ c)", "relative_intensity": 12, "raman_active": false, "kinetic_energy": "O 61%, Sb 37%"}, {"frequency_cm-1": 245, "symmetry": "Bg", "relative_intensity": null, "raman_active": false, "kinetic_energy": "Sb 45%, O 34%, Ge 21%"}, {"frequency_cm-1": 256, "symmetry": "E2g", "relative_intensity": null, "raman_active": true, "kinetic_energy": "O 65%, Ge 28%", "motion": "bends Ge₃O₉ groups"}, {"frequency_cm-1": 268, "symmetry": "E1u (⊥ c)", "relative_intensity": 17, "raman_active": false, "kinetic_energy": "O 74%, Ge 19%", "motion": "bends Ge₃O₉ groups"}, {"frequency_cm-1": 276, "symmetry": "E1g", "relative_intensity": null, "raman_active": true, "kinetic_energy": "O 64%, Ge 31%", "motion": "bends Ge₃O₉ groups"}, {"frequency_cm-1": 282, "symmetry": "E2u", "relative_intensity": null, "raman_active": false, "kinetic_energy": "O 77%, Ge 16%", "motion": "bends Ge₃O₉ groups"}, {"frequency_cm-1": 296, "symmetry": "Au (∥ c)", "relative_intensity": 2, "raman_active": false, "kinetic_energy": "O 77%, Ge 18%", "motion": "bends Ge₃O₉ groups"}, {"frequency_cm-1": 316, "symmetry": "Bg", "relative_intensity": null, "raman_active": false, "kinetic_energy": "O 92%", "motion": "bends Ge₃O₉ groups"}, {"frequency_cm-1": 374, "symmetry": "E1u (⊥ c)", "relative_intensity": 23, "raman_active": false, "kinetic_energy": "O 88%", "motion": "bends Ge₃O₉ groups"}, {"frequency_cm-1": 374, "symmetry": "Ag", "relative_intensity": null, "raman_active": true, "kinetic_energy": "Ge 63%, O 31%", "motion": "bends Ge₃O₉ groups"}, {"frequency_cm-1": 375, "symmetry": "Bu", "relative_intensity": null, "raman_active": false, "kinetic_energy": "Ge 53%, O 38%", "motion": "bends Ge₃O₉ groups"}, {"frequency_cm-1": 401, "symmetry": "E2g", "relative_intensity": null, "raman_active": true, "kinetic_energy": "O 85%", "motion": "bends Ge₃O₉ groups"}, {"frequency_cm-1": 402, "symmetry": "E2u", "relative_intensity": null, "raman_active": false, "kinetic_energy": "O 64%, Ge 27%", "motion": "bends Ge₃O₉ groups"}, {"frequency_cm-1": 416, "symmetry": "Ag", "relative_intensity": null, "raman_active": true, "kinetic_energy": "O 92%", "motion": "bends Ge₃O₉ groups"}, {"frequency_cm-1": 423, "symmetry": "E1g", "relative_intensity": null, "raman_active": true, "kinetic_energy": "O 68%, Ge 19%", "motion": "bends Ge₃O₉ groups"}, {"frequency_cm-1": 441, "symmetry": "Bg", "relative_intensity": null, "raman_active": false, "kinetic_energy": "O 75%, Ge 21%", "motion": "bends Ge₃O₉ groups"}, {"frequency_cm-1": 441, "symmetry": "Bu", "relative_intensity": null, "raman_active": false, "kinetic_energy": "O 83%", "motion": "bends Ge₃O₉ groups"}, {"frequency_cm-1": 443, "symmetry": "Au (∥ c)", "relative_intensity": 5, "raman_active": false, "kinetic_energy": "O 63%, Ge 27%", "motion": "bends Ge₃O₉ groups"}, {"frequency_cm-1": 514, "symmetry": "Bu", "relative_intensity": null, "raman_active": false, "kinetic_energy": "O 90%", "motion": "stretches Ge–O symmetrically"}, {"frequency_cm-1": 514, "symmetry": "Ag", "relative_intensity": null, "raman_active": true, "kinetic_energy": "O 90%", "motion": "stretches Ge–O symmetrically"}, {"frequency_cm-1": 536, "symmetry": "E1u (⊥ c)", "relative_intensity": 29, "raman_active": false, "kinetic_energy": "O 60%, Ge 40%", "motion": "stretches Ge–O"}, {"frequency_cm-1": 541, "symmetry": "E2g", "relative_intensity": null, "raman_active": true, "kinetic_energy": "O 58%, Ge 41%", "motion": "stretches Ge–O"}, {"frequency_cm-1": 776, "symmetry": "E2u", "relative_intensity": null, "raman_active": false, "kinetic_energy": "O 87%", "motion": "stretches Ge–O antisymmetrically"}, {"frequency_cm-1": 779, "symmetry": "E1u (⊥ c)", "relative_intensity": 100, "raman_active": false, "kinetic_energy": "O 89%", "motion": "stretches Ge–O"}, {"frequency_cm-1": 794, "symmetry": "E2g", "relative_intensity": null, "raman_active": true, "kinetic_energy": "O 89%", "motion": "stretches Ge–O"}, {"frequency_cm-1": 800, "symmetry": "E1g", "relative_intensity": null, "raman_active": true, "kinetic_energy": "O 88%", "motion": "stretches Ge–O antisymmetrically"}, {"frequency_cm-1": 832, "symmetry": "Au (∥ c)", "relative_intensity": 57, "raman_active": false, "kinetic_energy": "O 88%", "motion": "stretches Ge–O antisymmetrically"}, {"frequency_cm-1": 835, "symmetry": "Bu", "relative_intensity": null, "raman_active": false, "kinetic_energy": "O 90%", "motion": "stretches Ge–O antisymmetrically"}, {"frequency_cm-1": 835, "symmetry": "Ag", "relative_intensity": null, "raman_active": true, "kinetic_energy": "O 91%", "motion": "stretches Ge–O antisymmetrically"}, {"frequency_cm-1": 881, "symmetry": "Ag", "relative_intensity": null, "raman_active": true, "kinetic_energy": "O 92%", "motion": "stretches Ge–O"}, {"frequency_cm-1": 890, "symmetry": "Bg", "relative_intensity": null, "raman_active": false, "kinetic_energy": "O 85%", "motion": "stretches Ge–O antisymmetrically"}, {"frequency_cm-1": 906, "symmetry": "Bu", "relative_intensity": null, "raman_active": false, "kinetic_energy": "O 92%", "motion": "stretches Ge–O"}, {"frequency_cm-1": 908, "symmetry": "E1u (⊥ c)", "relative_intensity": 9, "raman_active": false, "kinetic_energy": "O 96%", "motion": "stretches Ge–O"}, {"frequency_cm-1": 909, "symmetry": "E2g", "relative_intensity": null, "raman_active": true, "kinetic_energy": "O 97%", "motion": "stretches Ge–O"}]}, "ground_state": {"method": "r²SCAN+rVV10", "program": "dft", "energy_above_hull_meV_per_atom": 54, "magnetic_order": "none"}, "notes_on_the_results": {"notes": ["The Born charges, as means over directions and each element's atoms, are 3.54 for Ge, 3.74 for Sb and −2.01 for O. A line's dipole needn't follow from the mean Born charges, since their principal values run from −3.31 to −1.06 for O."]}, "run_times": {"this_property": ["r²SCAN+rVV10 finite-difference Γ-point phonons with their ground state (28 atoms, 48 k-points): 2.8 min on 16 vCPUs (AMD EPYC).", "r²SCAN DFPT permittivity and Born charges with their ground state (28 atoms, 48 k-points, further k-points of its own for the field's response): 24 s on 16 vCPUs (AMD EPYC).", "Together these used 51 vCPU-minutes."]}}